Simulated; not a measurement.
{"formula": "BaV6O11", "space_group": "P6_3/mmc", "property": "the elastic constants, and the bulk, shear and Young's moduli", "method": {"name": "small strains, starting from the crystal as relaxed in r²SCAN+D4", "program": "our DFT code", "run_in": "r²SCAN+D4", "as_run": ["Our DFT code strained the relaxed crystal, in r²SCAN+D4."], "in_general": "The cell is strained slightly along each independent direction, its atoms are relaxed, and the elastic constants are read from the stresses, in the ground state's own method and magnetic order. The moduli are Hill's means for a dense polycrystal at 0 K. They say how a perfect crystal gives at first, and nothing of when it yields or breaks. Our DFT code, VASP or ABINIT gives the forces and stresses, and our own scripts fit the constants to them. Outside our DFT code they also relax the atoms, and they correct VASP's stress for its cutoff.", "caveats": ["The ground state's runs didn't search the filling of the open d or f shell, so a state of lower energy, perhaps with a gap, may have been missed."]}, "notes": ["Our DFT code strained the relaxed crystal, in r²SCAN+D4."], "values": {"bulk_modulus_in_GPa": 205, "shear_modulus_in_GPa": 96, "Young's_modulus_in_GPa": 249}, "structure": {"cell": {"a": 5.79, "c": 13.188}, "sites": [["Ba", "2c", "1/3", "2/3", 0.25], ["V", "2d", "1/3", "2/3", 0.75], ["V", "4e", 0, 0, 0.1471], ["V", "6g", 0.5, 0, 0], ["O", "4f", "1/3", "2/3", 0.5859], ["O", "6h", 0.8502, 0.7004, 0.25], ["O", "12k", 0.1706, 0.3412, 0.0791]], "relaxed_in": "r²SCAN+D4", "starting_structure": "a calculated one from the Materials Project"}, "notes_on_the_results": {"notes": ["Elastic constants in GPa (atoms relaxed under strains of about 2%, x along a and y in the plane of a and b): C₁₁ = 356, C₁₂ = 174, C₁₃ = 127, C₃₃ = 297, C₄₄ = 98.6.", "A polycrystal, by Hill's mean: bulk modulus 205 GPa, shear modulus 96.1 GPa, Young's modulus 249 GPa, Poisson's ratio 0.30.", "A scan of these strained cells with the program dftd4 found no sharp step in D4."]}, "run_times": {"this_calculation": ["Our DFT code, r²SCAN+D4 relaxation in a fixed cell for the elastic constants, 5 runs (36 atoms, 864 k-points, spin-polarised): from 3.5 min (3 steps) to 2.9 h (6 steps) on 16 vCPUs, summing to 4.5 h.", "dftd4, D4 dispersion coefficients under strain (36 atoms): 2 s on 4 vCPUs (AMD EPYC).", "Together these used 73 vCPU-hours."]}}